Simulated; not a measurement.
{"formula": "Ti3TaGa2C2", "space_group": "P3m1", "property": "optical response and colour of a metal", "method": {"name": "r²SCAN", "program": "dft", "known_error": "In our tests on 21 metals, its reflectance near 633 nm missed the measured one by 4 percentage points in the median, but by 19 to 28 in copper, TiN and AuAl₂, and in an earlier test by 38 in VN."}, "notes": ["The spectrum is that of independent particles, without local fields or spin–orbit coupling. The free electrons' damping isn't calculated, but taken as 0.1 eV. The transitions between bands are smeared by 0.1 eV, and their lifetimes, which would smooth peaks and dips, are left out.", "A reflectance is a flat surface's at normal incidence, and the colour is that of its mirror reflection in daylight. They and ε are means over polarisations. The film is free-standing and has that mean ε, and the sunlight is AM1.5G. The sphere is far smaller than the wavelength, and a value for a range is a mean over photon energy.", "The lowest plasmon is taken as the first energy at which ε₁ rises through zero with an ε₂ under 2, or under 5 if that zero is sharp. The strongest peak of energy loss can lie far higher. Over 8 eV ε₁ often grazes zero, so the plasmon can be many eV wide, and another zero could have counted. Its energy hasn't been tested against measurement."], "values": {"unscreened_plasma_energy_of_free_electrons_eV": 3.18, "least_unscreened_plasma_energy_over_polarisations_eV": 2.54, "polarisation_of_plasmon_and_onset": "across c", "lowest_plasmon_eV": 17.2, "interband_onset_eV": null, "reflectance_percent": {"450 nm": 49, "550 nm": 47, "633 nm": 50, "650 nm": 50}, "permittivity_at_633_nm": {"ε1": 5.6, "ε2": 20}, "interband_ε2": {"0.5 eV": 32, "0.75 eV": 33, "1 eV": 30, "1.25 eV": 22, "1.5 eV": 22, "2 eV": 19, "3 eV": 15, "5 eV": 14}, "colour_CIELAB": {"L*": 75, "a*": 1, "b*": -1, "C*": 1}, "sunlight_absorbed_by_an_opaque_piece_percent": 48, "daylight_through_a_10_nm_film_percent": 24, "width_of_hyperbolic_range_eV": 0.0, "absorption_of_a_small_sphere_in_water_um2_per_um3": {"400 to 700 nm": 12, "700 to 1350 nm": 5.1}, "mean_interband_ε2_from_800_to_2500_nm": 28}, "structure": {"cell": {"a": 3.07, "c": 13.438}, "sites": [["Ti", "1a", 0, 0, 0], ["Ti", "1a", 0, 0, 0.3256], ["Ti", "1b", "1/3", "2/3", 0.4962], ["Ta", "1b", "1/3", "2/3", 0.8216], ["Ga", "1a", 0, 0, 0.6569], ["Ga", "1b", "1/3", "2/3", 0.1631], ["C", "1c", "2/3", "1/3", 0.4107], ["C", "1c", "2/3", "1/3", 0.9158]], "relaxed_in": "r²SCAN", "starting_structure": "a calculated one from the Open Quantum Materials Database"}, "ground_state": {"method": "r²SCAN", "program": "dft", "energy_above_hull_meV_per_atom": 8, "magnetic_order": "none"}, "notes_on_the_results": {"notes": ["The free electrons' plasma energy is 3.18 eV (3.5 across c and 2.5 along c). The plasmon is given for light polarised across c, where the crystal conducts best. That polarisation's ε₁ first rises through zero at 0.65 eV, but with an ε₂ of 33 that is too damped to count as a plasmon. The lowest zero that is sharp, or has little loss, is the plasmon at 17.20 eV.", "Up to 8 eV, the mean ε₂ of the transitions between bands has a local peak of 14 at 4.8 eV. For light polarised across c, the ε₂ of the transitions between bands is already over 1 at 0.3 eV, the lowest energy that is looked at, so no onset is given. A clear window, in which it stays under 1 just above the plasmon, is looked for only where the plasmon lies under 5 eV.", "At 633 nm, depending on the polarisation, it reflects 51% across c and 46% along c, a contrast of 5 points.", "The absorption of a small sphere of it in water has no strong, clear peak between 0.5 and 5 eV, but rises to 38 μm² per μm³ by 5 eV. The sphere's plasmon needs ε₁ near −3.5 and a small ε₂.", "From 4.73 eV to 5.42 eV, ε₁ is negative for one polarisation and positive for another, and that is the widest of several such stretches. But to count as hyperbolic it has to be larger in size than ε₂ in both, and no such range is 0.05 eV wide. Within that stretch it comes nearest at 5.20 eV, where ε is −3.0 + 12i across c and 2.5 + 14i along c.", "The remaining notes are on the crystal's structure and ground state.", "The crystal lies 8 meV per atom above another structure of this formula, one from our own calculations in space group Pmc2_1."]}, "run_times": {"this_property": ["r²SCAN single point with independent-particle optics (8 atoms, 784 k-points, 98 bands, k·p interpolation between the k-points): 75 s on 4 vCPUs (AMD EPYC)."]}}